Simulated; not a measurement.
{"formula": "Mn4InGeC2", "space_group": "P-6m2", "property": "altermagnetism and spin splitting", "method": {"name": "r²SCAN", "program": "dft", "known_error": "Its classing of a given order agreed with a second analysis for all 137 antiferromagnets in our tests, and r²SCAN overstated the largest splitting by 40% in the one metal that we set against photoemission (Yang et al., arXiv:2405.12575)."}, "notes": ["The remaining notes are on the crystal's structure and ground state.", "r²SCAN can give a metal moments that are too large, or that the real one lacks, and can choose the wrong order."], "caution": "The crystal's structure or ground state is in some doubt; see the notes after the results.", "values": {"is_altermagnet": true, "largest_spin_moment_within_a_sphere_μB": 2.34, "wave_type": "g", "mean_splitting_in_the_top_1_eV_of_filled_states_eV": 0.021, "mean_splitting_in_the_bottom_1_eV_of_empty_states_eV": 0.035, "largest_splitting_in_those_filled_states_eV": 0.223, "largest_spin_polarisation_of_a_current_percent": 0, "is_clearly_below_other_sorts_of_order": false, "best_other_order_less_best_altermagnet_meV_per_magnetic_atom": 3.1}, "structure": {"cell": {"a": 3.014, "c": 12.339}, "sites": [["Mn", "2g", 0, 0, 0.3497], ["Mn", "2h", "1/3", "2/3", 0.1853], ["In", "1a", 0, 0, 0], ["Ge", "1d", "1/3", "2/3", 0.5], ["C", "2i", "2/3", "1/3", 0.2619]], "relaxed_in": "r²SCAN", "starting_structure": "a calculated one from the Open Quantum Materials Database"}, "ground_state": {"method": "r²SCAN", "program": "dft", "energy_above_hull_meV_per_atom": 64, "magnetic_order": "antiferromagnetic", "kind_of_order_is_decided_in_this_method": false}, "notes_on_the_results": {"notes": ["In the calculated order, spins are opposed in all of the Mn1–Mn2 pairs at 2.67 Å and in none of the Mn1–Mn1 pairs at 3.01 Å. An element's sites are numbered as they come in the structure. The real crystal's pattern can be another.", "It is an altermagnet, of g-wave type. No translation or inversion takes one spin's atoms to the other's, but a sixfold rotoinversion does. So the two spins' bands are split, with a sign that changes across four surfaces through Γ. Of the orders that were searched, the best that isn't an altermagnet lies within 4 meV per Mn of it, which is too close to rank. An order that alternates from cell to cell is no altermagnet. For each of the 3 distinct ways to double the cell, the one that is most like this order was also run, with no atom moved from this order's own relaxed structure. The lowest of those, which alternates across the (001) planes, lies 21 meV per Mn higher. The energy that is given for the best other order counts the lowest of the doubled cells too.", "The splittings leave out spin–orbit coupling, and are between each band and the same band of the other spin at its k-point. A mean splitting is over a mesh of 1,009 k-points that is skewed to keep off the planes where symmetry allows no splitting. The largest splitting found in the top 1 eV of the filled states is 0.22 eV, between −0.41 and −0.18 eV from the Fermi level, at a point near k = (0.25, 0.14, 0.22). Bands are paired in order of energy, which understates a splitting where they cross. By its symmetry, a current is unpolarised in every direction. Here k is in the reciprocal axes of the conventional cell.", "The remaining notes are on the crystal's structure and ground state.", "The magnetic order is undecided, since the lowest states are too close to rank with confidence."]}, "run_times": {"this_property": ["r²SCAN single point with band energies (8 atoms, 1,024 k-points, bands at 504 k-points, spin-polarised): 30 s on 16 vCPUs (AMD EPYC).", "r²SCAN single point, 2 runs (spin-polarised): 19 s (8 atoms, 576 k-points) and 25 s (16 atoms, 288 k-points) on 4 vCPUs (AMD EPYC).", "r²SCAN single point, 2 runs (16 atoms, 288 k-points, spin-polarised): 17 to 18 s each on 16 vCPUs.", "Together these used 20 vCPU-minutes."]}}